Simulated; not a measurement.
{"material": "amorphous Mg₀.₈Hf₀.₂O₁.₂ on 4H-SiC", "family": "amorphous insulators on GaN and silicon carbide", "design": {"channel": "4H-SiC", "host": "Mg", "guest": "Hf", "share": 0.2, "nitrogen": 0}, "what": "one cell of amorphous Mg₀.₈Hf₀.₂O₁.₂", "formula": "Hf11Mg44O66", "method": "Quenched from the melt with the learned potential PET-MAD, which also gave the vibrations, and relaxed with its cell in r²SCAN (our DFT code). The gap with vibrations is from one snapshot, so its difference from the gap at rest is noisy. A gap is at Γ. It passes over one filled level for every 20 anions, and up to as many empty ones that are spread over fewer than ten atoms. The optical permittivity is from r²SCAN in VASP.", "check_against_measurements": {"summary": "Barriers for holes were compared with 18 photoemission values from three groups, mostly of simple oxides on GaN. A change of insulator within one group's values was 0.63 eV off, against 1.03 eV for predicting no change, but among the metal oxides alone it was hardly better than predicting no change. Barriers for electrons failed the same check (1.6 eV off, no better than no change), and oxynitrides, the interface's own dipole and the other properties are unchecked.", "properties": {"barrier for holes": {"bar": "missed, with an error in a change of 0.63 eV, where 0.5 was allowed and predicting no change gives 1.03", "least_change_taken_as_resolved": "0.65 eV"}}, "failed": {"barrier for electrons": "an error in a change of 1.63 eV, against a bar of 0.50 and 1.60 for predicting no change"}}, "known_limit": "Against 12 measured cases on GaN and SiC, ten of this method's conduction edges were within about 0.8 eV, as often high as low. MgO's was about 3 eV too low, and that of an oxide of Al and Ti 1.5 eV too high. So a change in the barrier for electrons between insulators was no better than predicting none.", "caveats": ["By our own rule, a cell is partly crystallised if its cations' strongest Bragg peak is over half a perfect crystal's. Glassy ones have 0.15 to 0.4 of it, and some lie between.", "The hybrid's gaps of these glasses can miss those of real films by about 2 eV either way. Silica's is 9.9 eV against a measured 8.9 (Afanas'ev and Stesmans, 2000), and MgO's barriers on GaN are 2.3 eV for holes and 0.1 for electrons, against a measured 1.2 and 2.8 (Supardan and colleagues, 2019)."], "quench_ps": 15.0, "partly_crystallised": false, "density_g_cm3": 4.661, "optical_permittivity_zz": 3.152, "gap_ev": {"r2scan": 3.887, "hse06": 4.848, "dielectric_dependent_pbe0": 6.208, "dielectric_dependent_pbe0_with_vibrations": 5.851}, "cations": {"Hf": {"anions_around": 5.909, "median_bond_angstrom": 2.106}, "Mg": {"anions_around": 4.591, "median_bond_angstrom": 2.011}}, "largest_force_left_ev_angstrom": 0.035, "structure_from_learned_potential": {"lattice_angstrom": [[11.339, 0.0, 0.0], [0.0, 11.339, 0.0], [0.0, 0.0, 11.339]], "sites_fractional": [["O", 0.9096, 0.9673, 0.0182], ["O", 0.2911, 0.7075, 0.4198], ["O", 0.2715, 0.0571, 0.7988], ["O", 0.1598, 0.8211, 0.816], ["O", 0.7506, 0.636, 0.1669], ["O", 0.5559, 0.4829, 0.0531], ["O", 0.3173, 0.1389, 0.5168], ["Mg", 0.8957, 0.6761, 0.2634], ["Mg", 0.5666, 0.6793, 0.7761], ["Mg", 0.93, 0.3394, 0.9736], ["O", 0.7167, 0.3701, 0.2507], ["O", 0.837, 0.6918, 0.4174], ["O", 0.8202, 0.2304, 0.904], ["O", 0.4575, 0.5025, 0.3185], ["Mg", 0.0083, 0.8932, 0.1541], ["O", 0.7346, 0.9683, 0.5356], ["Mg", 0.3183, 0.8823, 0.8119], ["Mg", 0.6741, 0.1512, 0.9544], ["Mg", 0.2288, 0.2865, 0.5559], ["Mg", 0.0045, 0.1207, 0.0874], ["O", 0.3543, 0.4888, 0.9087], ["Mg", 0.1022, 0.7101, 0.7049], ["Mg", 0.1942, 0.7482, 0.9721], ["Hf", 0.8892, 0.1025, 0.8084], ["Mg", 0.8249, 0.4691, 0.1715], ["Mg", 0.1332, 0.6192, 0.197], ["Mg", 0.0906, 0.0797, 0.3272], ["Mg", 0.0657, 0.4756, 0.7447], ["O", 0.0466, 0.764, 0.2659], ["Hf", 0.3583, 0.4912, 0.7272], ["Hf", 0.702, 0.6851, 0.5178], ["Mg", 0.7325, 0.1577, 0.5592], ["Mg", 0.3914, 0.7688, 0.5492], ["O", 0.1676, 0.494, 0.3454], ["Mg", 0.8456, 0.9989, 0.3786], ["Mg", 0.5572, 0.4024, 0.2097], ["Hf", 0.1831, 0.2197, 0.8262], ["O", 0.8179, 0.7161, 0.9312], ["O", 0.7289, 0.9044, 0.2867], ["O", 0.8188, 0.179, 0.4062], ["Mg", 0.5163, 0.1214, 0.1919], ["O", 0.9432, 0.285, 0.1449], ["Hf", 0.0496, 0.3784, 0.2782], ["O", 0.1101, 0.6113, 0.0207], ["O", 0.3127, 0.3102, 0.7289], ["Hf", 0.4922, 0.4429, 0.4826], ["Mg", 0.4843, 0.155, 0.4814], ["O", 0.2069, 0.5684, 0.6965], ["O", 0.4872, 0.9388, 0.8266], ["Mg", 0.3079, 0.4567, 0.2454], ["Mg", 0.7033, 0.4525, 0.6699], ["O", 0.8902, 0.1271, 0.6364], ["Hf", 0.1316, 0.8197, 0.4276], ["Hf", 0.5026, 0.8607, 0.0184], ["O", 0.5621, 0.2964, 0.4339], ["O", 0.4126, 0.0165, 0.0756], ["O", 0.682, 0.5513, 0.8122], ["O", 0.2973, 0.2388, 0.9601], ["Mg", 0.4009, 0.0974, 0.9172], ["O", 0.6829, 0.1366, 0.1315], ["O", 0.0847, 0.3701, 0.8821], ["Mg", 0.7701, 0.9854, 0.1392], ["Mg", 0.7408, 0.367, 0.4206], ["O", 0.8439, 0.4829, 0.9997], ["O", 0.3217, 0.4377, 0.5353], ["O", 0.3568, 0.7751, 0.9493], ["Mg", 0.6512, 0.7556, 0.2429], ["Mg", 0.4089, 0.6767, 0.2897], ["Hf", 0.958, 0.2737, 0.5344], ["Mg", 0.2022, 0.5624, 0.5017], ["O", 0.0021, 0.9466, 0.4635], ["O", 0.2424, 0.8904, 0.562], ["O", 0.1426, 0.8907, 0.0518], ["O", 0.5742, 0.1328, 0.6325], ["Mg", 0.1947, 0.4621, 0.9939], ["O", 0.9155, 0.4069, 0.4043], ["O", 0.7244, 0.0268, 0.8163], ["Hf", 0.6013, 0.9584, 0.687], ["O", 0.307, 0.6063, 0.1587], ["Mg", 0.9418, 0.5577, 0.5077], ["O", 0.9382, 0.0368, 0.2343], ["O", 0.4844, 0.9168, 0.5571], ["Mg", 0.061, 0.9364, 0.9008], ["O", 0.6765, 0.781, 0.6844], ["O", 0.9765, 0.5316, 0.2152], ["O", 0.6662, 0.9143, 0.0239], ["Mg", 0.9013, 0.9497, 0.605], ["O", 0.6495, 0.5187, 0.4882], ["Mg", 0.4914, 0.2525, 0.7292], ["O", 0.07, 0.6832, 0.5302], ["O", 0.112, 0.1925, 0.6553], ["Mg", 0.4509, 0.3478, 0.9861], ["O", 0.1596, 0.1178, 0.1689], ["Mg", 0.796, 0.8837, 0.9125], ["O", 0.786, 0.3249, 0.5895], ["O", 0.4955, 0.7698, 0.1687], ["O", 0.4346, 0.2843, 0.1634], ["O", 0.9319, 0.9257, 0.7741], ["O", 0.1857, 0.379, 0.1484], ["O", 0.49, 0.0451, 0.348], ["O", 0.5266, 0.2171, 0.894], ["O", 0.5234, 0.411, 0.6688], ["Mg", 0.9559, 0.6119, 0.9559], ["Mg", 0.799, 0.219, 0.2329], ["Mg", 0.2549, 0.9734, 0.1511], ["Mg", 0.8209, 0.661, 0.766], ["O", 0.0461, 0.1216, 0.9037], ["Hf", 0.6938, 0.5869, 0.9896], ["O", 0.9846, 0.6156, 0.7878], ["O", 0.4392, 0.6471, 0.6673], ["Mg", 0.2181, 0.0489, 0.6306], ["O", 0.8132, 0.5839, 0.6185], ["O", 0.5641, 0.7022, 0.9444], ["Mg", 0.4211, 0.6166, 0.0243], ["Mg", 0.2712, 0.2334, 0.1264], ["Mg", 0.6007, 0.9245, 0.4108], ["O", 0.5696, 0.7444, 0.4061], ["O", 0.0843, 0.2402, 0.4035], ["Mg", 0.345, 0.9857, 0.4335], ["O", 0.2174, 0.9466, 0.3226], ["O", 0.0463, 0.4171, 0.5883]]}, "structure_after_r2scan": {"lattice_angstrom": [[11.361, 0.113, 0.058], [0.113, 11.348, -0.043], [0.058, -0.043, 11.3]], "sites_fractional": [["O", 0.9074, 0.9656, 0.0143], ["O", 0.2926, 0.7056, 0.4211], ["O", 0.2722, 0.0565, 0.7983], ["O", 0.1617, 0.8194, 0.8169], ["O", 0.7507, 0.6362, 0.1666], ["O", 0.555, 0.4828, 0.0533], ["O", 0.3169, 0.1399, 0.5145], ["Mg", 0.8951, 0.6786, 0.2631], ["Mg", 0.5654, 0.6804, 0.7768], ["Mg", 0.9292, 0.3361, 0.9721], ["O", 0.7178, 0.3717, 0.2505], ["O", 0.8391, 0.6918, 0.4188], ["O", 0.8177, 0.2287, 0.9051], ["O", 0.4586, 0.5043, 0.3192], ["Mg", 0.0071, 0.892, 0.153], ["O", 0.736, 0.9692, 0.5358], ["Mg", 0.318, 0.8821, 0.8125], ["Mg", 0.6722, 0.1498, 0.954], ["Mg", 0.2282, 0.2894, 0.5578], ["Mg", 0.0087, 0.121, 0.0886], ["O", 0.3533, 0.4899, 0.9094], ["Mg", 0.0994, 0.711, 0.7065], ["Mg", 0.1944, 0.7483, 0.9739], ["Hf", 0.8885, 0.0991, 0.8099], ["Mg", 0.8271, 0.4685, 0.1723], ["Mg", 0.1323, 0.6157, 0.1971], ["Mg", 0.0905, 0.0776, 0.3274], ["Mg", 0.0658, 0.476, 0.7442], ["O", 0.047, 0.764, 0.2653], ["Hf", 0.3577, 0.4918, 0.7279], ["Hf", 0.7034, 0.6832, 0.5183], ["Mg", 0.7335, 0.1575, 0.5607], ["Mg", 0.3928, 0.769, 0.5491], ["O", 0.1674, 0.491, 0.348], ["Mg", 0.847, 0.9993, 0.3766], ["Mg", 0.5584, 0.4026, 0.2097], ["Hf", 0.1826, 0.2196, 0.8269], ["O", 0.8143, 0.7149, 0.9319], ["O", 0.7326, 0.9027, 0.2849], ["O", 0.8182, 0.1787, 0.4054], ["Mg", 0.5162, 0.1229, 0.1928], ["O", 0.9444, 0.2857, 0.145], ["Hf", 0.0504, 0.3772, 0.2789], ["O", 0.1086, 0.613, 0.0206], ["O", 0.3113, 0.311, 0.7292], ["Hf", 0.4929, 0.4432, 0.4824], ["Mg", 0.4837, 0.1556, 0.4804], ["O", 0.2055, 0.5679, 0.6971], ["O", 0.4867, 0.9386, 0.8276], ["Mg", 0.3099, 0.4556, 0.2454], ["Mg", 0.7013, 0.4528, 0.6688], ["O", 0.8919, 0.1261, 0.6379], ["Hf", 0.1336, 0.8196, 0.4268], ["Hf", 0.5017, 0.8621, 0.0204], ["O", 0.5612, 0.2959, 0.4317], ["O", 0.4118, 0.0203, 0.0763], ["O", 0.6816, 0.5509, 0.8121], ["O", 0.2964, 0.2401, 0.9599], ["Mg", 0.402, 0.0975, 0.9156], ["O", 0.682, 0.138, 0.1319], ["O", 0.0833, 0.3708, 0.8819], ["Mg", 0.7689, 0.9855, 0.1372], ["Mg", 0.7418, 0.3659, 0.4211], ["O", 0.8451, 0.4817, 0.9989], ["O", 0.3234, 0.4375, 0.5356], ["O", 0.356, 0.7792, 0.9537], ["Mg", 0.6498, 0.7566, 0.2428], ["Mg", 0.4078, 0.6761, 0.2887], ["Hf", 0.9586, 0.2728, 0.5355], ["Mg", 0.2047, 0.564, 0.502], ["O", 0.0037, 0.949, 0.4606], ["O", 0.2428, 0.8922, 0.5597], ["O", 0.1414, 0.8942, 0.0515], ["O", 0.573, 0.1326, 0.6316], ["Mg", 0.193, 0.4618, 0.9921], ["O", 0.9146, 0.4061, 0.4052], ["O", 0.7233, 0.0263, 0.8146], ["Hf", 0.6005, 0.9589, 0.6868], ["O", 0.3066, 0.606, 0.1595], ["Mg", 0.9446, 0.5569, 0.5068], ["O", 0.9391, 0.037, 0.2317], ["O", 0.4852, 0.9163, 0.5578], ["Mg", 0.0603, 0.9355, 0.9], ["O", 0.6758, 0.7807, 0.6842], ["O", 0.9763, 0.5315, 0.2174], ["O", 0.6639, 0.9159, 0.0235], ["Mg", 0.9023, 0.9493, 0.6028], ["O", 0.6488, 0.5182, 0.4905], ["Mg", 0.4912, 0.2535, 0.7297], ["O", 0.0705, 0.6855, 0.5304], ["O", 0.1123, 0.194, 0.6562], ["Mg", 0.4496, 0.3485, 0.9872], ["O", 0.1613, 0.12, 0.1708], ["Mg", 0.7937, 0.8819, 0.9106], ["O", 0.7857, 0.3234, 0.5909], ["O", 0.4938, 0.7724, 0.1711], ["O", 0.4322, 0.2881, 0.1659], ["O", 0.9331, 0.9228, 0.7718], ["O", 0.1856, 0.3813, 0.1475], ["O", 0.4925, 0.0442, 0.3472], ["O", 0.5257, 0.2171, 0.894], ["O", 0.5228, 0.4108, 0.6696], ["Mg", 0.9546, 0.6114, 0.9565], ["Mg", 0.7995, 0.2189, 0.2315], ["Mg", 0.2549, 0.9736, 0.1495], ["Mg", 0.8193, 0.6593, 0.7657], ["O", 0.0454, 0.1218, 0.9043], ["Hf", 0.693, 0.585, 0.9903], ["O", 0.9832, 0.6166, 0.7878], ["O", 0.4386, 0.6467, 0.6681], ["Mg", 0.2201, 0.0507, 0.629], ["O", 0.8141, 0.5809, 0.6178], ["O", 0.563, 0.7023, 0.946], ["Mg", 0.4208, 0.6172, 0.0245], ["Mg", 0.2715, 0.2335, 0.1266], ["Mg", 0.6039, 0.9245, 0.4116], ["O", 0.5729, 0.7449, 0.4068], ["O", 0.0828, 0.238, 0.4017], ["Mg", 0.3467, 0.9855, 0.431], ["O", 0.22, 0.9435, 0.3207], ["O", 0.0468, 0.4155, 0.5882]]}, "run_times": ["r²SCAN and HSE06 on the channel's crystal in our DFT code (8 atoms): 8 s on 16 vCPUs (Intel Xeon).", "melt, quench and vibrations of the glass with PET-MAD, 6 runs (121 atoms): 2,111 to 2,794 s each on 4 vCPUs (AMD EPYC).", "r²SCAN relaxation of the glass in our DFT code, 6 runs (121 atoms): 128 to 686 s each on 16 vCPUs (AMD EPYC, Intel Xeon).", "levels of the glass in our DFT code, once with HSE06 and twice with dielectric-dependent PBE0, 6 runs (121 atoms): 360 to 688 s each on 16 vCPUs (AMD EPYC, Intel Xeon).", "melt and quench of the insulator on the channel with PET-MAD, 10 runs (290 atoms): 724 to 1,868 s each on 16 vCPUs (AMD EPYC, Intel Xeon).", "r²SCAN relaxation of the stack in our DFT code, 10 runs (386 atoms): 193 to 521 s each on 16 vCPUs (AMD EPYC, Intel Xeon)."]}